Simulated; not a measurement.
{"formula": "MgGa2SiAs4", "space_group": "I-42m", "property": "point defect", "of": {"defect": "P on Si's site"}, "method": {"name": "r²SCAN supercell at one k-point, searched from several starting structures in PBEsol, corrected for its size, and set against HSE06's band edges", "program": "VASP 6.6.1, with our DFT code for the band edges and the permittivity, and pydefect 0.10.1 for the correction", "known_error": "Twenty donors' levels were 0.15 eV from measured ones on average, but the seven deeper than 0.1 eV were 0.4 off and the worst 1.4; formation energies were 0.5 eV off for Schottky and Frenkel pairs, nearly all in halides, and a like calculation of neutral oxygen vacancies was 0.8 eV off."}, "notes": ["The remaining notes are on the crystal's structure and ground state.", "The gap in r²SCAN is typically 20 to 30% too narrow, by our tests."], "caution": "Some of these results are doubtful; see the notes after them.", "values": {"host_band_gap_eV": 1.55, "stable_charges": [1, 0, -1], "transition_levels": [{"charges": "+1/0", "above_valence_band_eV": 1.43, "below_conduction_band_eV": 0.12}, {"charges": "0/-1", "above_valence_band_eV": 1.46, "below_conduction_band_eV": 0.1}], "formation_energy_with_fermi_level_at_valence_band_top_eV": {"+1": 0.33, "0": 1.76, "-1": 3.21, "-2": 5.41}, "formation_energy_with_fermi_level_in_mid_gap_eV": 1.11, "growth_for_these_energies": {"favours_the_defect": "most", "chemical_potentials_from_elements_at_0_K_eV": {"P": -0.27, "Si": -0.28}, "in_equilibrium_with": ["the phases into which the crystal would decompose, in its place", "solid MgSiAs₂ from the Materials Project", "solid Mg₃As₂ from the Materials Project", "solid MgAs₄ from the Materials Project", "solid MgSiP₂ from the Materials Project"]}, "unpaired_electrons": {"+1": 0, "0": 1, "-1": 0}}, "structure": {"cell": {"a": 5.769, "c": 11.111}, "sites": [["Mg", "2a", 0, 0, 0], ["Ga", "4d", 0, 0.5, 0.25], ["Si", "2b", 0, 0, 0.5], ["As", "8i", 0.2341, 0.2341, 0.3751]], "relaxed_in": "r²SCAN", "starting_structure": "a calculated one from the Alexandria database"}, "ground_state": {"method": "r²SCAN", "program": "our DFT code", "energy_above_hull_meV_per_atom": 14, "magnetic_order": "none"}, "notes_on_the_results": {"notes": ["Charges from +1 to −3 were calculated, in a supercell of 48 atoms whose images lie 10.7 Å apart. There, at one mean-value k-point, away from Γ, VASP relaxed 21 defect structures with PBEsol, and then, with r²SCAN, the best at each charge that the defect held. A relaxation stops, often at its first step in the second functional, once it is predicted to gain under 4 meV more in the first or 8 meV in the second, and that gain is counted. One that runs out of steps may have up to 50 meV left. The size correction (after Kumagai and Oba) uses a static permittivity of 12.5.", "Aligned by the mean electrostatic potential, HSE06's valence-band top lies 0.19 eV below r²SCAN's, and its conduction-band bottom 0.19 eV above r²SCAN's, whose gap is 1.18 eV with the supercell's settings. Unless it is said below, a deep level stays put while those edges move, so its depth changes by that edge's shift.", "At a charge of +1, it has 4 As at 2.34 Å, where Si had 4 As at 2.36 Å. At a charge of 0, with one unpaired electron and 74% of the atoms' spin on one P and four As, it has 4 As at 2.40 Å, where Si had 4 As at 2.36 Å. At a charge of −1, it has 3 As at 2.32 to 2.36 Å, where Si had 4 As at 2.36 Å (of which 1 As is now 3.53 Å away), and lies 1.4 Å off the site.", "These energies put the crystal 14 meV per atom above its competing phases of other formulas, which is within the functional's error, so it is taken as level with them, which narrows the chemical potentials' range or fixes them.", "With the Fermi level at the valence-band top, the formation energy is 7.75 eV at a charge of −3. By these runs that charge is never stable, and in a larger cell the defect may not keep it.", "At a charge of −2, where it isn't stable, the last carriers may be the band's own, which only so small a cell holds near the defect. The level (0/−1) lies inside r²SCAN's own conduction band, and would leave the gap if it moved with that edge to HSE06's. The level (0/−1) lies so near the conduction-band bottom that the charge −1 may not be stable. The charge 0 is stable by only 0.01 eV, which is within this method's error, so it may not be stable at all. Only the nearest neighbours are listed, so longer bonds may be left out."]}, "run_times": {"this_property": ["Our DFT code, r²SCAN single point (8 atoms, 75 k-points): 7 s on 4 vCPUs (AMD EPYC).", "Our DFT code, HSE06 single point with band energies (8 atoms, 75 k-points, bands at 2 k-points): 46 s on 16 vCPUs (AMD EPYC).", "Our DFT code, r²SCAN single point with band energies (8 atoms, 5×5×5 k-mesh, bands at 4 k-points): 8 s on 4 vCPUs (AMD EPYC).", "Our DFT code, r²SCAN DFPT Γ-point phonons, permittivity and Born charges with their ground state (8 atoms, 147 k-points, 8×8×8 k-mesh for the density and further k-points of its own for the field's response): 46 s on 16 vCPUs (AMD EPYC).", "pydefect, finite-size charge corrections, 23 runs: 2 to 3 s each on 4 vCPUs (AMD EPYC), summing to 49 s.", "Its runs, timed or not, include those on the perfect crystal, and any on an element, but not those behind its hull of competing phases."]}}